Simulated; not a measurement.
{"formula": "Ag3Zn2", "space_group": "C2/c", "property": "Bader charges", "method": {"name": "r²SCAN, with Bader's analysis of the density", "program": "our DFT code", "known_error": "In our tests on over 100 crystals, our DFT code's and VASP's mean charges of an element differed by 0.01 e in the median, and by about 0.3 e at most, in perchlorates, where our DFT code's match a calculation with all the electrons."}, "notes": ["A Bader charge is not an oxidation state: in a salt it's usually smaller, and in an alloy it also counts how the atoms share the space.", "Our own script averages the atoms' charges, and gives any maximum of the density on a bond between two like atoms of a non-metal or metalloid to those atoms.", "Electrons between the atoms, as in an electride, count as an atom's unless the density has a maximum there."], "structure": {"cell": {"a": 9.724, "b": 4.711, "c": 7.398, "beta": 110.11}, "sites": [["Ag", "4e", 0, 0.2036, 0.25], ["Ag", "8f", 0.189, 0.1892, 0.6467], ["Zn", "8f", 0.1055, 0.3105, 0.9541]], "relaxed_in": "r²SCAN", "starting_structure": "a calculated one from the Alexandria database"}, "values": {"mean_charges_e": {"Ag": -0.18, "Zn": 0.27}, "mean_basin_volumes_Å3": {"Ag": 17.5, "Zn": 13.6}}, "ground_state": {"method": "r²SCAN", "program": "our DFT code", "energy_above_hull_meV_per_atom": 17, "magnetic_order": "none"}, "run_times": {"this_property": ["Our DFT code, r²SCAN single point with Bader charges (10 atoms, 576 k-points): 21 s on 16 vCPUs (Intel Xeon)."]}}